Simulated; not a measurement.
{"material": "amorphous SiO₂/largely crystalline HfO₂ with an oxide layer of 50% Ho and 50% W", "family": "dipole layers between amorphous silica and largely crystalline hafnia", "design": {"dopant": "W", "codopant": "Ho", "share": 50}, "added_cations_1e14_per_cm2": {"Ho": 3.63, "W": 3.63}, "method": "Learned potentials made this structure. NEP89 quenched the two films, and PET-MAD relaxed them, and then, with every mass set to 25 u, melted the middle of the stack at 5000 K, held it at 3200 K for 4.5 ps, cooled it to 1400 K in 9 ps and then to 100 K, and relaxed it. r²SCAN in our DFT code at 500 eV (PAW, Γ point, dipole correction) then relaxed it for up to 12 steps, towards 0.12 eV/Å. Atoms tagged 0 stayed where the potentials put them, and those tagged 2 moved as one body. The undoped stacks' and crystalline oxides' values were calculated beforehand in our DFT code, with the same PAW files. A threshold shift is the vacuum step of a blank, which is the same stack with a layer of HfO₂, less this stack's. The learned potential is poor for open 4f shells, so it melted Y in place of Ho, and only the DFT relaxation tells the two apart. There Ho is trivalent, with its 4f electrons held in the core, so their levels are left out of the gap.", "check_against_measurements": "This method missed its check: for six elements, differences between mean shifts were 0.32 V off, where 0.25 was allowed and predicting no change gives 0.44. That supports a large change's direction, and not its size. The other quantities are unchecked. No measured shift was compared for Ho. No measured shift was compared for W.", "limits": "There is no silicon channel, gate metal or fixed charge, and the layer was put at the interface by hand. The potentials have no explicit long-range electrostatics. PET-MAD's energies favour large dipoles more than r²SCAN's do, so it probably exaggerates differences between layers. The slab's free faces can set its gap. The melt's height is fixed by an assumed volume for each oxide, which the added thickness mostly repeats.", "note": "This is one small glass. Its step scatters from glass to glass by 0.6 to 1.2 V, depending on the layer, so only the mean of many is a prediction. A state's shares are as our DFT code divides it among the atoms, and another division would give other shares.", "caution": "Some of these results are doubtful; see the notes after them.", "zero_of_the_shifts": "The blank only adds HfO₂ to HfO₂, which should shift nothing, yet its vacuum step lies 0.26 ± 0.05 V from that of the stack with no layer, for an unknown cause. So the zero of these shifts is unsure by about that much, and those from the blank were mostly more negative than the measured ones. This layer's mean shift is negative from the blank and positive from the stack with no layer, so the calculation doesn't show which way it moves a threshold.", "threshold_shift_of_all_cells_V": {"mean": -0.226, "standard_error": 0.082, "cells": 126, "mean_from_the_stack_with_no_layer": 0.037}, "r2SCAN": {"vacuum_step_hafnia_less_silica_eV": -2.068, "slab_gap_eV": 2.365, "highest_filled_state_shares": {"O": 0.95, "Si": 0.04, "Hf": 0.0, "W": 0.0, "Ho": 0.0}, "lowest_empty_state_shares": {"O": 0.36, "Si": 0.0, "Hf": 0.08, "W": 0.55, "Ho": 0.0}, "threshold_shift_V": 1.014, "largest_force_left_eV_per_angstrom": 0.092, "dopants": {"Ho": {"effective_coordination_number": 4.96, "oxygen_bond_angstrom": 2.244, "share_of_its_oxygens_on_Si": 0.33, "share_of_its_oxygens_on_Hf": 0.38}, "W": {"effective_coordination_number": 4.4, "oxygen_bond_angstrom": 1.822, "share_of_its_oxygens_on_Si": 0.05, "share_of_its_oxygens_on_Hf": 0.58}}, "Si_O_Si_bridges": 45, "oxygens_on_one_Si": 6, "O_O_bonds": 0}, "structure_from_the_learned_potentials": {"cell_angstrom": [10.5, 10.5, 30.0], "elements": "O Si O O O Si Si Si Si O O Si O O Si O O Si O O O Si O O O O O Si Si Si O O O O O Si O Si O Si O O O Si Si O O O Si Si O O Si O Si O O O O O O Si O O Si O O O O O O Si Hf O O Hf O Hf O Hf O O Hf O Hf O O O O O Hf Hf Hf O O Hf O O O Hf O Hf O Hf O O O O Hf Hf Hf Hf O Hf O O O Hf O O O O O Hf O Hf O O O O Hf O O O O Hf O O O O O Hf O O O O O O W O O O Ho O O O O O Ho Ho O O W W W O O O O Ho", "tags": "00010110100001111010110111100011010001011100000110011110100001100101011122221121112222111111222122112222111122111222211221212211111221112122221111111111111111111111111111", "positions_angstrom": [[9.705, 2.914, 5.256], [5.353, 4.503, 6.667], [2.316, 9.972, 5.781], [6.82, 3.394, 10.413], [0.91, 6.389, 7.597], [9.71, 5.939, 11.481], [3.12, 1.84, 11.273], [0.956, 6.766, 5.998], [2.2, 8.416, 10.873], [6.154, 0.969, 7.863], [7.594, 1.298, 5.694], [10.492, 2.656, 8.407], [0.578, 3.699, 7.311], [7.555, 8.526, 10.16], [3.677, 3.944, 13.156], [2.332, 9.74, 9.886], [3.497, 7.833, 11.506], [9.18, 1.547, 6.033], [5.574, 10.094, 9.949], [6.654, 5.392, 6.288], [2.0, 3.002, 11.058], [0.715, 10.436, 11.907], [1.204, 1.643, 8.785], [10.048, 0.369, 12.987], [9.428, 7.018, 12.626], [4.081, 2.464, 12.474], [8.658, 4.73, 11.663], [7.882, 5.614, 7.293], [3.874, 9.891, 6.318], [2.011, 6.292, 8.783], [0.703, 5.306, 11.597], [6.507, 6.107, 10.06], [5.508, 2.968, 6.15], [1.5, 7.294, 9.928], [10.183, 0.298, 5.683], [0.75, 9.684, 6.246], [4.953, 0.424, 5.615], [7.803, 7.087, 9.586], [9.308, 1.839, 7.632], [2.034, 4.601, 11.024], [0.018, 0.132, 10.432], [3.377, 5.022, 11.889], [0.666, 5.363, 5.174], [6.073, 1.426, 6.297], [3.725, 6.947, 6.48], [9.153, 5.271, 6.449], [5.13, 4.514, 8.288], [2.226, 4.862, 9.44], [8.462, 3.376, 10.812], [10.303, 4.247, 5.99], [4.221, 5.457, 6.023], [9.686, 3.228, 9.717], [1.099, 0.054, 9.197], [5.883, 8.666, 12.264], [6.355, 4.604, 9.405], [3.804, 10.355, 7.882], [7.577, 0.034, 11.683], [2.442, 7.147, 5.544], [4.506, 8.368, 6.243], [0.769, 9.697, 7.88], [0.193, 8.203, 5.781], [6.557, 9.434, 11.068], [4.467, 2.21, 15.821], [7.91, 7.113, 7.944], [4.909, 0.551, 8.832], [1.119, 8.876, 12.037], [7.689, 4.542, 8.514], [4.008, 1.55, 9.901], [3.37, 6.848, 8.076], [2.144, 0.741, 12.008], [9.273, 6.562, 10.048], [8.462, 0.881, 12.692], [0.943, 6.475, 24.387], [0.934, 2.473, 22.819], [0.942, 4.998, 23.003], [4.441, 1.221, 24.399], [7.735, 8.876, 19.048], [4.772, 7.394, 20.767], [2.692, 5.324, 24.819], [9.83, 4.971, 19.567], [6.138, 3.136, 21.072], [6.892, 6.577, 13.619], [6.19, 3.884, 23.293], [6.193, 0.073, 24.826], [0.939, 1.218, 24.399], [7.939, 10.251, 23.005], [4.81, 0.514, 19.979], [9.845, 1.155, 20.307], [8.712, 8.947, 14.4], [1.091, 6.189, 19.395], [8.024, 2.411, 20.673], [0.916, 2.25, 20.763], [7.941, 6.474, 24.39], [4.437, 7.722, 22.812], [0.941, 10.253, 22.998], [8.765, 3.03, 17.099], [2.689, 2.515, 24.773], [7.936, 2.474, 22.813], [0.929, 9.368, 19.342], [9.505, 6.904, 16.998], [6.193, 7.764, 24.767], [7.94, 1.222, 24.397], [4.442, 10.249, 23.01], [2.691, 3.882, 23.297], [9.71, 3.62, 21.238], [9.188, 1.024, 17.534], [7.392, 0.762, 19.767], [9.81, 8.938, 17.229], [6.19, 9.136, 23.295], [9.69, 9.139, 23.284], [2.931, 9.894, 19.314], [2.584, 4.718, 19.121], [2.477, 1.035, 20.575], [4.441, 6.469, 24.394], [2.684, 7.767, 24.764], [9.683, 2.518, 24.775], [7.936, 7.724, 22.804], [0.772, 7.754, 20.69], [3.791, 6.052, 19.771], [9.692, 5.329, 24.817], [4.44, 4.998, 23.004], [2.71, 3.671, 21.118], [9.691, 7.769, 24.754], [4.306, 2.342, 20.655], [4.437, 2.47, 22.814], [2.689, 9.135, 23.289], [9.731, 6.032, 14.977], [9.699, 6.35, 21.124], [9.897, 4.801, 17.378], [6.288, 8.898, 21.183], [7.98, 7.472, 20.659], [9.692, 0.074, 24.815], [6.191, 5.322, 24.818], [9.598, 8.928, 21.042], [2.733, 8.587, 21.052], [9.473, 10.072, 18.926], [2.686, 0.072, 24.818], [1.155, 6.827, 16.347], [7.94, 5.001, 23.002], [0.943, 7.723, 22.801], [6.188, 2.515, 24.768], [9.689, 3.886, 23.298], [6.051, 10.469, 17.49], [2.581, 4.278, 17.106], [1.236, 9.55, 15.197], [8.657, 2.281, 11.943], [5.042, 4.48, 13.809], [7.066, 3.335, 16.322], [3.155, 2.402, 16.977], [7.823, 7.138, 16.067], [3.017, 0.846, 17.894], [2.347, 3.996, 14.025], [0.825, 4.308, 15.478], [1.706, 2.105, 16.05], [3.459, 7.683, 14.776], [8.759, 6.592, 18.861], [3.908, 3.092, 18.823], [8.319, 3.578, 19.113], [6.223, 2.732, 14.577], [9.736, 0.186, 15.466], [9.809, 2.72, 15.468], [2.839, 8.786, 17.448], [6.178, 9.97, 19.113], [2.192, 8.231, 15.9], [8.418, 7.191, 14.248], [4.73, 8.681, 19.146], [6.405, 6.308, 20.761], [0.863, 3.504, 19.224], [7.825, 1.132, 14.151], [4.772, 7.008, 12.952]]}, "structure_after_r2SCAN": {"cell_angstrom": [10.5, 10.5, 30.0], "elements": "O Si O O O Si Si Si Si O O Si O O Si O O Si O O O Si O O O O O Si Si Si O O O O O Si O Si O Si O O O Si Si O O O Si Si O O Si O Si O O O O O O Si O O Si O O O O O O Si Hf O O Hf O Hf O Hf O O Hf O Hf O O O O O Hf Hf Hf O O Hf O O O Hf O Hf O Hf O O O O Hf Hf Hf Hf O Hf O O O Hf O O O O O Hf O Hf O O O O Hf O O O O Hf O O O O O Hf O O O O O O W O O O Ho O O O O O Ho Ho O O W W W O O O O Ho", "tags": "00010110100001111010110111100011010001011100000110011110100001100101011122221121112222111111222122112222111122111222211221212211111221112122221111111111111111111111111111", "positions_angstrom": [[9.705, 2.914, 5.256], [5.353, 4.503, 6.667], [2.316, 9.972, 5.781], [6.848, 3.419, 10.442], [0.91, 6.389, 7.597], [9.8, 5.909, 11.485], [3.18, 1.819, 11.242], [0.956, 6.766, 5.998], [2.277, 8.382, 10.834], [6.154, 0.969, 7.863], [7.594, 1.298, 5.694], [10.492, 2.656, 8.407], [0.578, 3.699, 7.311], [7.606, 8.535, 10.11], [3.936, 3.877, 13.054], [2.374, 9.73, 9.87], [3.589, 7.746, 11.386], [9.18, 1.547, 6.033], [5.611, 10.131, 9.965], [6.654, 5.392, 6.288], [2.06, 2.988, 11.073], [0.82, 10.392, 11.877], [1.204, 1.643, 8.785], [10.16, 0.326, 12.964], [9.56, 6.984, 12.641], [4.223, 2.396, 12.37], [8.753, 4.698, 11.71], [7.882, 5.614, 7.293], [3.874, 9.891, 6.318], [2.011, 6.292, 8.783], [0.805, 5.29, 11.601], [6.528, 6.107, 10.082], [5.508, 2.968, 6.15], [1.489, 7.301, 9.916], [10.183, 0.298, 5.683], [0.75, 9.684, 6.246], [4.953, 0.424, 5.615], [7.84, 7.075, 9.585], [9.308, 1.839, 7.632], [2.132, 4.582, 11.018], [0.072, 0.092, 10.434], [3.542, 4.962, 11.811], [0.666, 5.363, 5.174], [6.073, 1.426, 6.297], [3.725, 6.947, 6.48], [9.153, 5.271, 6.449], [5.13, 4.514, 8.288], [2.253, 4.861, 9.433], [8.488, 3.363, 10.846], [10.303, 4.247, 5.99], [4.221, 5.457, 6.023], [9.695, 3.211, 9.734], [1.132, 0.047, 9.184], [5.955, 8.647, 12.209], [6.362, 4.604, 9.411], [3.804, 10.355, 7.882], [7.681, -0.003, 11.68], [2.442, 7.147, 5.544], [4.506, 8.368, 6.243], [0.769, 9.697, 7.88], [0.193, 8.203, 5.781], [6.629, 9.444, 11.032], [4.893, 1.994, 15.738], [7.91, 7.113, 7.944], [4.909, 0.551, 8.832], [1.246, 8.846, 12.038], [7.689, 4.542, 8.514], [4.006, 1.56, 9.839], [3.37, 6.848, 8.076], [2.224, 0.725, 11.997], [9.294, 6.523, 10.067], [8.568, 0.826, 12.698], [1.42, 6.058, 24.297], [1.411, 2.056, 22.729], [1.419, 4.581, 22.913], [4.918, 0.804, 24.309], [8.189, 8.498, 18.952], [5.22, 7.04, 20.669], [3.169, 4.908, 24.729], [10.293, 4.61, 19.494], [6.614, 2.737, 20.987], [7.028, 6.61, 13.679], [6.667, 3.468, 23.203], [6.669, -0.344, 24.736], [1.416, 0.801, 24.309], [8.415, 9.835, 22.915], [5.275, 0.178, 19.831], [10.317, 0.797, 20.206], [8.918, 8.838, 14.467], [1.547, 5.834, 19.306], [8.499, 2.019, 20.581], [1.389, 1.882, 20.67], [8.418, 6.057, 24.3], [4.914, 7.305, 22.722], [1.418, 9.836, 22.908], [9.137, 2.749, 17.018], [3.166, 2.098, 24.684], [8.413, 2.058, 22.724], [1.38, 9.032, 19.27], [9.865, 6.605, 16.931], [6.67, 7.347, 24.677], [8.417, 0.806, 24.308], [4.918, 9.832, 22.92], [3.168, 3.466, 23.208], [10.183, 3.237, 21.154], [9.582, 0.714, 17.438], [7.868, 0.369, 19.676], [10.253, 8.6, 17.178], [6.667, 8.719, 23.205], [10.167, 8.722, 23.194], [3.367, 9.565, 19.174], [3.036, 4.36, 19.043], [2.954, 0.674, 20.484], [4.918, 6.052, 24.304], [3.161, 7.35, 24.674], [10.16, 2.102, 24.685], [8.413, 7.307, 22.714], [1.243, 7.404, 20.588], [4.229, 5.687, 19.728], [10.169, 4.912, 24.727], [4.917, 4.581, 22.914], [3.166, 3.294, 21.035], [10.168, 7.353, 24.664], [4.773, 1.987, 20.535], [4.914, 2.054, 22.724], [3.166, 8.718, 23.2], [9.928, 5.816, 14.921], [10.169, 5.977, 21.047], [10.317, 4.473, 17.3], [6.748, 8.537, 21.082], [8.44, 7.091, 20.574], [10.169, -0.342, 24.725], [6.668, 4.906, 24.728], [10.054, 8.547, 20.965], [3.201, 8.226, 20.955], [9.896, 9.744, 18.818], [3.163, -0.344, 24.728], [1.494, 6.528, 16.187], [8.417, 4.585, 22.912], [1.42, 7.307, 22.711], [6.664, 2.098, 24.678], [10.166, 3.47, 23.208], [6.53, 10.081, 17.396], [2.942, 3.96, 17.024], [1.496, 9.319, 15.111], [8.649, 2.27, 11.997], [5.338, 4.377, 13.641], [7.478, 3.238, 16.248], [3.522, 2.116, 16.846], [8.128, 6.956, 16.132], [3.361, 0.566, 17.794], [2.665, 3.942, 13.997], [1.13, 4.087, 15.411], [2.129, 1.819, 15.846], [3.715, 7.51, 14.596], [9.187, 6.212, 18.804], [4.359, 2.765, 18.719], [8.776, 3.216, 19.047], [6.556, 2.709, 14.519], [10.074, 0.012, 15.361], [10.189, 2.431, 15.392], [3.224, 8.505, 17.293], [6.63, 9.579, 19.018], [2.474, 7.99, 15.769], [8.601, 7.088, 14.295], [5.162, 8.323, 19.031], [6.851, 5.951, 20.685], [1.322, 3.144, 19.139], [7.99, 1.022, 14.182], [4.946, 6.921, 12.769]]}, "notes_on_the_results": {"known_limit": "Where our DFT code holds a lanthanide's 4f shell in the core, it uses pslibrary's PAW files with an added f projector. That projector was set by agreement with VASP, so a repeat in VASP isn't wholly independent. "}, "run_times": ["melt and quench of 2 cells with the learned potential PET-MAD, 64 runs (170 atoms): 2,266 to 6,085 s each on 4 vCPUs (AMD EPYC, Intel Xeon).", "r²SCAN relaxation in our DFT code, 127 runs (170 atoms): 151 to 2,371 s each on 16 vCPUs (AMD EPYC, Intel Xeon).", "HSE06 single point in our DFT code, 4 runs (170 atoms): 523 to 592 s each on 16 vCPUs (AMD EPYC)."]}